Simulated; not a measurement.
{"formula": "CrNb4C2S4", "space_group": "P2/m", "property": "plasma frequency and Fermi velocity", "method": {"name": "r²SCAN", "program": "The DFT code and BoltzTraP2 26.3.1", "known_error": "In our tests on 28 metals, its plasma frequencies missed the measured ones by 13% in the median and were mostly too high, most of all in the magnets Fe and FeSn, at 1.7 and 2.6 times the measured."}, "notes": ["BoltzTraP2 interpolated the bands from 1364 irreducible k-points. The sums over the Fermi surface are at 300 K, without spin–orbit coupling. The plasma frequency is Drude's, unscreened. All electrons are taken to have one mean free path λ, which isn't calculated. Correlations that make electrons heavier are left out.", "These are the figures of the magnetic order that is given, and can change much with that order.", "The remaining notes are on the crystal's structure and ground state.", "r²SCAN can give a metal moments that are too large, or that the real one lacks, and can choose the wrong order."], "values": {"plasma_frequency_eV": 2.84, "rms_fermi_velocity_1e5_m_per_s": 3.51, "resistivity_times_mean_free_path_1e-16_ohm_m2": 22.9, "lowest_plasma_frequency_eV": 2.13, "highest_plasma_frequency_eV": 3.23, "resistivity_times_mean_free_path_along_best_axis_1e-16_ohm_m2": 18.7, "resistivity_times_mean_free_path_along_worst_axis_1e-16_ohm_m2": 36.9}, "structure": {"cell": {"a": 5.77, "b": 3.336, "c": 8.788, "beta": 102.08}, "sites": [["Cr", "1a", 0, 0, 0], ["Nb", "2m", 0.1188, 0, 0.371], ["Nb", "2n", 0.3688, 0.5, 0.6311], ["C", "1f", 0, 0.5, 0.5], ["C", "1g", 0.5, 0, 0.5], ["S", "2m", 0.2717, 0, 0.826], ["S", "2n", 0.2305, 0.5, 0.171]], "relaxed_in": "r²SCAN", "starting_structure": "a calculated one from the Materials Project"}, "ground_state": {"method": "r²SCAN", "program": "dft", "energy_above_hull_meV_per_atom": 15, "magnetic_order": "antiferromagnetic"}, "notes_on_the_results": {"notes": ["The plasma frequency is 3.23 eV along b, 3.04 normal to the bc plane and 2.13 along c, with a root mean square of 2.84. On their own k-mesh, these sums have 0.38 states per eV and atom at the Fermi level.", "The resistivity times λ is 18.7 × 10⁻¹⁶ Ω m² along b, 19.8 at 3° from the normal to the bc plane and 36.9 at 3° from c, with a harmonic mean of 22.9."]}, "run_times": {"this_property": ["r²SCAN single point with band energies, 9 runs (22 atoms, 280 k-points, spin-polarised): from 46 s (bands at 455 k-points) to 88 s (bands at 320 k-points) on 16 vCPUs (AMD EPYC), summing to 10 min.", "BoltzTraP2, band interpolation and Boltzmann transport, 4 runs (22 atoms, 14 bands): from 3 s (67 irreducible k-points) to 12 s (1,364 irreducible k-points) on 4 vCPUs (Intel Xeon), summing to 24 s.", "Together these used 2.7 vCPU-hours."]}}